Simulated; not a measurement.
{"series": "BN(C(CH3)(NCH3))(CH3)*, on the clean faces of conductors", "what_changes": "the face", "about": "These values are gathered from the members' own records, and the series may have further members that aren't given here. A pair of members is compared in the methods that have both. The methods disagree on it if two put it in opposite orders, each by more than any stated margin, and it's otherwise too close to tell if one is within that margin. Signs are counted likewise. A percentage is null where the mean size is within the margin. Agreement between methods doesn't show that they're right.", "quantities": [{"quantity": "the energy of BH3(g) + 2 NH3(g) + 4 CH4(g) → BN(C(CH3)(NCH3))(CH3)* + 8 H2(g), in eV", "methods_and_checks": ["Plane-wave PAW DFT. rev-vdW-DF2 made the structures and vibrations, from starts that learned potentials proposed, and r²SCAN+rVV10, optB88-vdW and RPBE are single points on those structures. optB88-vdW is close kin to rev-vdW-DF2, so their agreement shows little, and RPBE has no dispersion, so it binds large fragments too weakly. A star marks what is adsorbed. Each fragment is alone in its cell on a clean face, where a film that grows is crowded and rough. Energies are electronic, with no zero-point energy unless they say so. Against 9 binding energies of H, O and small molecules on Ru, Rh and Ir, derived from measurements, the mean absolute error was 0.33 eV (29% of the mean size) in rev-vdW-DF2, 0.49 (43%) in r²SCAN+rVV10, 0.33 (29%) in optB88-vdW and 0.29 (25%) in RPBE. In rev-vdW-DF2, all of them were too strong. RPBE's error is mostly that of NH₃ and two alkanes, which it binds too weakly or not at all. In rev-vdW-DF2, 7 differences between them of over 0.2 eV (0.61 on average) were 25% off, and 100% had the right sign. So rev-vdW-DF2 missed our pass mark (0.2 eV and 25%, with differences under 50% off and 85% right in sign). Trends between faces are barely tested. No measured case had a halogen, a precursor or a large ligand, or was on Mo or a compound."], "members": [{"member": "Co(0001)", "rev-vdW-DF2": 1.54, "r²SCAN+rVV10": 2.13, "optB88-vdW": 1.53, "RPBE": 3.74}, {"member": "Cu(111)", "rev-vdW-DF2": 2.75, "r²SCAN+rVV10": 3.11, "optB88-vdW": 2.72, "RPBE": 4.78}, {"member": "Ir(111)", "rev-vdW-DF2": 0.34, "r²SCAN+rVV10": 0.59, "optB88-vdW": 0.39, "RPBE": 2.64}, {"member": "Ni(111)", "rev-vdW-DF2": 1.29, "r²SCAN+rVV10": 1.89, "optB88-vdW": 1.26, "RPBE": 3.51}, {"member": "Ru(0001)", "rev-vdW-DF2": 0.72, "r²SCAN+rVV10": 1.05, "optB88-vdW": 0.77, "RPBE": 3.03}, {"member": "Ru(10-11)", "rev-vdW-DF2": -0.17, "r²SCAN+rVV10": 0.15, "optB88-vdW": -0.09, "RPBE": 2.12}, {"member": "Ru(10-15)", "rev-vdW-DF2": -0.03, "r²SCAN+rVV10": 0.3, "optB88-vdW": 0.06, "RPBE": 2.26}], "agreement": {"margin": 0.05, "all methods but RPBE": {"on_each_member's_sign": {"agree": 5, "disagree": 1, "too_close_to_tell": 1}, "on_each_pair's_order": {"agree": 21, "disagree": 0}}, "all methods": {"on_each_member's_sign": {"agree": 5, "disagree": 1, "too_close_to_tell": 1}, "on_each_pair's_order": {"agree": 21, "disagree": 0}}, "r²SCAN+rVV10 against rev-vdW-DF2": {"on_each_member's_sign": {"agree": 5, "disagree": 1, "too_close_to_tell": 1}, "on_each_pair's_order": {"agree": 21, "disagree": 0}, "mean_difference": 0.397, "mean_absolute_difference_as_percent_of_the_mean_size": 40.6, "mean_absolute_difference_in_changes_between_members_as_percent_of_their_mean_size": 12.6}, "optB88-vdW against rev-vdW-DF2": {"on_each_member's_sign": {"agree": 6, "disagree": 0, "too_close_to_tell": 1}, "on_each_pair's_order": {"agree": 21, "disagree": 0}, "mean_difference": 0.0286, "mean_absolute_difference_as_percent_of_the_mean_size": 5.0, "mean_absolute_difference_in_changes_between_members_as_percent_of_their_mean_size": 5.0}, "RPBE against rev-vdW-DF2": {"on_each_member's_sign": {"agree": 5, "disagree": 1, "too_close_to_tell": 1}, "on_each_pair's_order": {"agree": 21, "disagree": 0}, "mean_difference": 2.23, "mean_absolute_difference_as_percent_of_the_mean_size": 228.7, "mean_absolute_difference_in_changes_between_members_as_percent_of_their_mean_size": 8.6}}}]}